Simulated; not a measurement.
{"formula": "BaMg2As2", "space_group": "P-3m1", "property": "point defect", "of": {"defect": "Al on Mg's site"}, "method": {"name": "HSE06 supercell at one k-point, with the atoms held where r²SCAN+rVV10 left them after a search in PBEsol, and corrected for its size", "program": "VASP 6.6.1, with our DFT code for the band gap and the permittivities, and pydefect 0.10.1 for the correction", "known_error": "Twenty donors' levels were 0.13 eV from measured ones on average, but the eight deeper than 0.1 eV were 0.3 off and the worst 1.2."}, "notes": ["Charges from +1 to −1 were calculated, in a supercell of 50 atoms whose images lie 10.9 Å apart. There, at one mean-value k-point, away from Γ, VASP relaxed ten defect structures with PBEsol, and then, with r²SCAN+rVV10, the best at each charge that the defect held. A relaxation stops, often at its first step in the second functional, once it is predicted to gain under 4 meV more in the first or 8 meV in the second, and that gain is counted. One that runs out of steps may have up to 50 meV left. The size correction (after Kumagai and Oba) uses a static permittivity of 13.5 to 15.6 by axis.", "Only the nearest neighbours are listed, so longer bonds may be left out.", "A shallow level's depth isn't the hybrid's own, since the model takes its mass and permittivity from the study in r²SCAN.", "The remaining notes are on the crystal's structure and ground state.", "The gap in r²SCAN+rVV10 is typically 20 to 30% too narrow, by our tests."], "caution": "Some of these results are doubtful; see the notes after them.", "structure": {"cell": {"a": 4.47, "c": 7.724}, "sites": [["Ba", "1a", 0, 0, 0], ["Mg", "2d", "1/3", "2/3", 0.3772], ["As", "2d", "1/3", "2/3", 0.7265]], "relaxed_in": "r²SCAN+rVV10", "starting_structure": "a calculated one from the Materials Project"}, "values": {"host_band_gap_eV": 1.67, "stable_charges": [1, 0], "transition_levels": [{"charges": "+1/0", "above_valence_band_eV": 1.64, "below_conduction_band_eV": 0.03, "kind": "shallow donor"}]}, "ground_state": {"method": "r²SCAN+rVV10", "program": "our DFT code", "energy_above_hull_meV_per_atom": 0, "magnetic_order": "none"}, "notes_on_the_results": {"notes": ["VASP then ran HSE06 on two of the defect's structures and on the perfect cell, with the atoms held. Those are the states that were stable in r²SCAN or might become so, and the hybrid hasn't tested any other charge. The valence-band top is the perfect cell's highest level, moved by r²SCAN's step from its k-point to the true top, and the gap of 1.7 eV is HSE06's by our DFT code.", "As the Fermi level rises through the gap, the defect's charge goes from +1 to 0. (+1/0) is shallow: no deeper state of its electron was found, and a hydrogen-like model with a calculated band mass of 0.38 free-electron masses binds it by roughly 0.026 eV. No negative state was found to be stable in the gap.", "Counting from the valence-band top, the study from r²SCAN+rVV10's energies, in the same gap, has (+1/0) shallow, about 0.026 eV from the conduction-band bottom by a hydrogen-like model.", "At a charge of +1, it has 4 As at 2.53 to 2.57 Å and 3 Mg at 3.22 Å, where Mg had 4 As at 2.70 Å and 3 Mg at 3.20 Å.", "In HSE06 some of the charge is in a band at a charge of 0, so that state is left out.", "At a charge of −1 the extra electrons spread widely from each of the search's usual starting structures that settled in PBEsol, whose conduction band lies too low. So four distorted starting structures were relaxed again at a k-point where that band lies 0.12 eV higher. None gave a settled structure with those electrons localised in the gap. A DX centre isn't ruled out.", "These further numbers aren't settled. A state at a charge of 0 isn't counted, since some of the charge is in a band. If it is counted, then by HSE06's own states, at +1 and 0, (+1/0) lies 0.09 eV inside the conduction band. The energy of so spread an electron depends on the cell. At its one k-point, the perfect crystal's lowest empty level lies 0.36 eV above the conduction-band bottom, and the electron gains up to 0.10 eV by exchange with itself."]}, "run_times": {"this_property": ["Our DFT code, r²SCAN single point, 2 runs (5 atoms): 5 s (75 k-points) and 10 s (375 k-points) on 4 vCPUs (AMD EPYC).", "Our DFT code, r²SCAN single point with band energies, 4 runs (5 atoms): from 6 s (75 k-points, bands at 12 k-points) to 11 s (75 k-points, bands at 68 k-points) on 4 vCPUs (AMD EPYC), summing to 33 s.", "Our DFT code, HSE06 single point with band energies (5 atoms, 144 k-points, bands at 1 k-point): 24 s on 16 vCPUs (AMD EPYC).", "Our DFT code, r²SCAN DFPT Γ-point phonons, permittivity and Born charges with their ground state (5 atoms, 144 k-points, 320-point k-mesh for the density and further k-points of its own for the field's response): 25 s on 16 vCPUs (AMD EPYC).", "pydefect, finite-size charge corrections, 10 runs: 1 to 3 s each on 4 vCPUs, summing to 21 s.", "Its runs, timed or not, include those on the perfect crystal, and the semilocal search for the defect's structures."]}}